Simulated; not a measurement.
{"formula": "Ti2Se3S", "space_group": "Pm", "property": "orbital make-up of the electronic states", "method": {"name": "r²SCAN+rVV10, with Löwdin's projections of the states", "program": "our DFT code", "known_error": "In our tests on 61 crystals, our DFT code and VASP agreed within 0.05 eV on a centre and 1 point on a share nine times in ten, but another choice of orbitals often changes a share by 10 to 60% of itself, and typically moves a centre by 0.1 eV, or by 0.3 for an early metal's d and 0.7 for a metal's p."}, "notes": ["Our DFT code projects the states on free atoms' orbitals, made orthogonal by Löwdin's method, and our own script averages over energy, so counts and shares are approximate.", "A shell's centre is the mean energy of the middle 80% of its filled states, over all its element's atoms, and its marks are the means around their 10% and 90% points. Its count includes its share of the bonds, so a formally empty shell has one too.", "Energies are from the Fermi level, and states are counted down to −17 eV. A shell may have gaps between its marks, so its centre is a mean and needn't be a level. Weight in a distant band can pull a mark far out, and the centre too.", "Densities of states are of both spins, and are converged to about 5%, except beside narrow peaks and in dips. Those at the Fermi level are averaged over about 0.1 eV, so beside a steep edge they take in its tail.", "The rest of the states lies in shells that aren't named, such as most elements' outer s, or in no orbital, as between the atoms. Most metals' empty p shells aren't projected on, so their neighbours' counts and shares take in part of that weight.", "These states are calculated without spin–orbit coupling, which would split Se 4p."], "values": {"filled_shells": {"Ti 3d": {"electrons_per_atom": 2.7, "centre_eV": -3.12, "lower_mark_eV": null, "upper_mark_eV": -1.4}, "Se 4p": {"electrons_per_atom": 4.5, "centre_eV": -2.95, "lower_mark_eV": -4.8, "upper_mark_eV": -1.3}, "S 3p": {"electrons_per_atom": 4.6, "centre_eV": -3.47, "lower_mark_eV": -4.9, "upper_mark_eV": -1.6}}, "states_at_the_fermi_level_per_eV_per_atom": 0.13, "mean_states_per_eV_per_atom_in_ranges_from_the_fermi_level": {"−1.5 to 0 eV": 0.33, "−0.3 to 0 eV": 0.089, "0 to 0.3 eV": 0.31, "0 to 1.5 eV": 0.88}, "shares_at_the_fermi_level_percent": {"Ti 3d": 66, "Se 4p": 25, "S 3p": 6, "the rest": 4}, "states_at_the_fermi_level_per_eV_per_atom_of_its_element": {"Ti 3d": 0.25, "Se 4p": 0.062, "S 3p": 0.047}}, "structure": {"cell": {"a": 6.078, "b": 3.509, "c": 6.026, "beta": 89.93}, "sites": [["Ti", "1a", 0, 0, 0], ["Ti", "1b", 0.4925, 0.5, 0.0045], ["Se", "1a", 0.329, 0, 0.2631], ["Se", "1a", 0.6628, 0, 0.7517], ["Se", "1b", 0.8287, 0.5, 0.2585], ["S", "1b", 0.1629, 0.5, 0.7797]], "relaxed_in": "r²SCAN+rVV10", "starting_structure": "a calculated one from the Open Quantum Materials Database"}, "ground_state": {"method": "r²SCAN+rVV10", "program": "our DFT code", "energy_above_hull_meV_per_atom": 1, "magnetic_order": "none"}, "notes_on_the_results": {"notes": ["Part of Ti 3d lies far down, among the s bands, which pull its lower mark down to −7.5 eV, so that isn't given as a value.", "Within 1.5 eV of the Fermi level the density of states, per eV and atom and averaged over about 0.1 eV, is highest (2.48) at +1.45 eV. Within 1.5 eV of the Fermi level it is lowest (0.077) at −0.10 eV."]}, "run_times": {"this_property": ["Our DFT code, r²SCAN+rVV10 single point with density of states (6 atoms, 360 k-points, 2,299-point k-mesh for the density of states): 43 s on 16 vCPUs (AMD EPYC)."]}}